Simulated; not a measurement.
{"formula": "BaCaRu2Si2", "space_group": "P4mm", "property": "Bader charges", "method": {"name": "r²SCAN, with Bader's analysis of the density", "program": "our DFT code", "known_error": "In our tests on over 100 crystals, our DFT code's and VASP's mean charges of an element differed by 0.01 e in the median, and by about 0.3 e at most, in perchlorates, where our DFT code's match a calculation with all the electrons."}, "notes": ["Sites are numbered by element in the order of the structure's list, and are given only where an element's atoms differ by 0.05 e or more.", "A Bader charge is not an oxidation state: in a salt it's usually smaller, and in an alloy it also counts how the atoms share the space.", "Our own script averages the atoms' charges, and gives any maximum of the density on a bond between two like atoms of a non-metal or metalloid to those atoms.", "Electrons between the atoms, as in an electride, count as an atom's unless the density has a maximum there."], "values": {"mean_charges_e": {"Ba": 1.11, "Ca": 1.3, "Ru": -1.04, "Si": -0.16}, "charges_of_unlike_sites_e": {"Si1": -0.12, "Si2": -0.21}, "mean_basin_volumes_Å3": {"Ba": 32.0, "Ca": 17.7, "Ru": 20.7, "Si": 24.7}}, "structure": {"cell": {"a": 4.281, "c": 7.671}, "sites": [["Ba", "1a", 0, 0, 0], ["Ca", "1b", 0.5, 0.5, 0.3879], ["Ru", "2c", 0.5, 0, 0.6598], ["Si", "1a", 0, 0, 0.5241], ["Si", "1b", 0.5, 0.5, 0.8011]], "relaxed_in": "r²SCAN", "starting_structure": "a calculated one from the Open Quantum Materials Database"}, "ground_state": {"method": "r²SCAN", "program": "our DFT code", "energy_above_hull_meV_per_atom": 23, "magnetic_order": "none"}, "run_times": {"this_property": ["Our DFT code, r²SCAN single point with Bader charges (6 atoms, 640 k-points): 30 s on 4 vCPUs (AMD EPYC)."]}}